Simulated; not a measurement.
{"formula": "RaFeBr4", "space_group": "I4_122", "property": "refractive index and optical absorption", "method": {"name": "r²SCAN+U+rVV10 by independent particles, moved to HSE06's gap, without excitons, local fields, phonons or spin–orbit coupling", "program": "dft", "known_error": "We have no test on magnets, and in our tests on 54 other crystals with direct gaps over 1.2 eV, it missed the refractive index measured below the gap by 3% on average."}, "notes": ["In a magnet one shift for all transitions is crude, and those within an ion's own shell, which colour many such crystals, are missing.", "The onsets share the error of HSE06's gap. In our tests on 44 magnetic insulators of 3d metals, HSE06 missed the measured gap, mostly an edge of absorption, by 0.7 eV on average, and was usually too wide.", "Coordinates of k are in the reciprocal axes of the conventional cell.", "The remaining notes are on the crystal's structure and ground state.", "Nearly all the compounds of Ra from which the hull is built are copies of like elements' compounds, so a missing competing phase is likelier than usual.", "In our tests on five chlorides and bromides, the gap in r²SCAN with a U was up to 1.5 eV too narrow.", "r²SCAN+U+rVV10 can choose the wrong magnetic order, or give one to a crystal that really has none.", "With a U, an order of the d orbitals can distort a crystal far more than it really does."], "structure": {"cell": {"a": 10.365, "c": 8.754}, "sites": [["Ra", "4a", 0, 0, 0], ["Fe", "4b", 0, 0, 0.5], ["Br", "16g", 0.006, 0.1841, 0.3244]], "relaxed_in": "r²SCAN+U+rVV10 (U = 2.5 eV on Fe)", "starting_structure": "a guess, made by putting other elements into a known structure and scaling its cell"}, "values": {"refractive_index_at_long_wavelengths": 1.74, "electronic_permittivity": 3.02, "refractive_index_at_589_nm": 1.77, "refractive_index_at_589_nm_by_polarisation": {"across c": 1.76, "along c": 1.81}, "birefringence_at_long_wavelengths": 0.04, "birefringence_at_589_nm": 0.046, "abbe_number": 29, "onset_of_direct_absorption_at_1_per_μm_eV": 3.89, "onset_above_band_gap_eV": 0.36, "onset_of_direct_absorption_at_10_per_μm_eV": 4.83, "direct_absorption_at_589_nm_per_μm": 0, "efficiency_of_an_ideal_solar_cell_0.5_μm_thick_by_direct_absorption_percent": 0.2}, "ground_state": {"method": "r²SCAN+U+rVV10", "program": "dft", "energy_above_hull_meV_per_atom": 91, "magnetic_order": "antiferromagnetic"}, "notes_on_the_results": {"notes": ["Every transition is moved up by 0.68 eV, which makes the least direct gap 3.61 eV, as in HSE06. The band gap in HSE06 is 3.54 eV, and without phonons nothing is absorbed between the two.", "The transition across r²SCAN+U+rVV10's least direct gap, at a point near k = (0.48, 0.48, 0.45), is forbidden or nearly so: its Kane energy 2|p|²/m is under 0.01 eV. No transition at that point up to 3.0 eV higher has a mean Kane energy of 1 eV.", "The polarisations' onsets lie close together: their spread, from where one reaches 1 per μm to where all do, is 0.02 eV.", "Up to 11 eV, the mean ε₂, smoothed by 0.1 eV, has peaks of 0.25 at 4.0 eV, 0.96 at 5.0 eV, 2.2 at 6.7 eV and 4.7 at 8.3 eV.", "The remaining notes are on the crystal's structure and ground state.", "The crystal's relaxation began in space group I4_1/amd with 12 atoms in the primitive cell, and didn't keep that symmetry."]}, "run_times": {"this_property": ["HSE06 single point with band energies (12 atoms, 3×3×3 k-mesh, bands at 4 k-points, spin-polarised): 93 s on 32 vCPUs (Intel Xeon).", "r²SCAN+U+rVV10 single point with independent-particle optics, 2 runs (12 atoms, 5×5×5 k-mesh, spin-polarised): 92 s (1 k-point for the optics, 51 empty bands) and 22 min (99 empty bands, k·p interpolation between the k-points) on 16 vCPUs (Intel Xeon).", "Together these used 7.2 vCPU-hours."]}}